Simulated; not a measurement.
{"formula": "C11H12Cl2", "space_group": "P-1", "property": "refractive index and optical absorption", "method": {"name": "r²SCAN+rVV10 by independent particles, moved to HSE06's gap, without excitons, local fields, phonons or spin–orbit coupling", "program": "dft", "known_error": "In our tests on three crystals of molecules or rare-gas atoms the refractive index was 6 to 9% too high, partly because their relaxed cells are denser than the measured ones."}, "notes": ["Local fields, which are strong in a molecule or a molecular ion, would lower the index most along its bonds, and can halve the birefringence.", "The onsets rest on HSE06's gap, which is too narrow in such crystals, and leave out excitons, which lower a real edge and so take back much of that error, or reverse it. In our two tests, that gap lay 0.3 and 0.4 eV above the measured edge of absorption.", "Coordinates of k are in the reciprocal axes of the conventional cell.", "The remaining notes are on the crystal's structure and ground state.", "In a crystal of molecules, the gap in r²SCAN+rVV10 was typically 35 to 45% narrower than by G₀W₀ in our tests."], "structure": {"cell": {"a": 6.702, "b": 8.674, "c": 9.675, "alpha": 81.61, "beta": 70.27, "gamma": 67.43}, "sites": [["C", "2i", 0.0226, 0.3834, 0.2975], ["C", "2i", 0.0523, 0.2348, 0.2416], ["C", "2i", 0.152, 0.8406, 0.2084], ["C", "2i", 0.1968, 0.3993, 0.3347], ["C", "2i", 0.2576, 0.0999, 0.2214], ["C", "2i", 0.2966, 0.9455, 0.1504], ["C", "2i", 0.3961, 0.7681, 0.2086], ["C", "2i", 0.401, 0.2652, 0.3162], ["C", "2i", 0.4315, 0.1165, 0.2594], ["C", "2i", 0.4328, 0.3643, 0.9008], ["C", "2i", 0.4386, 0.7435, 0.3554], ["H", "2i", 0.0835, 0.7774, 0.7877], ["H", "2i", 0.1367, 0.5123, 0.6883], ["H", "2i", 0.1714, 0.5157, 0.3788], ["H", "2i", 0.2619, 0.3681, 0.916], ["H", "2i", 0.3144, 0.8393, 0.4336], ["H", "2i", 0.3464, 0.9543, 0.031], ["H", "2i", 0.3931, 0.2552, 0.6593], ["H", "2i", 0.408, 0.987, 0.7561], ["H", "2i", 0.4336, 0.6221, 0.4034], ["H", "2i", 0.4399, 0.4872, 0.8605], ["H", "2i", 0.4603, 0.3412, 1.0078], ["H", "2i", 0.4626, 0.7248, 0.6537], ["Cl", "2i", 0.0676, 0.1121, 0.6233], ["Cl", "2i", 0.0688, 0.7704, 0.0812]], "relaxed_in": "r²SCAN+rVV10", "starting_structure": "a measured one from the Crystallography Open Database"}, "values": {"refractive_index_at_long_wavelengths": 1.74, "electronic_permittivity": 3.02, "refractive_index_at_589_nm": 1.77, "refractive_index_at_589_nm_by_polarisation": {"at 40° from c": 1.63, "at 42° from a": 1.81, "at 34° from b": 1.85}, "birefringence_at_long_wavelengths": 0.198, "birefringence_at_589_nm": 0.221, "abbe_number": 33, "onset_of_direct_absorption_at_1_per_μm_eV": 5.28, "onset_above_band_gap_eV": 0.11, "onset_of_direct_absorption_at_10_per_μm_eV": 5.33, "direct_absorption_at_589_nm_per_μm": 0, "efficiency_of_an_ideal_solar_cell_0.5_μm_thick_by_direct_absorption_percent": 0.0}, "ground_state": {"method": "r²SCAN+rVV10", "program": "dft", "energy_above_hull_meV_per_atom": 160, "magnetic_order": "none"}, "notes_on_the_results": {"notes": ["Every transition is moved up by 0.85 eV, which makes the least direct gap 5.28 eV, as in HSE06. The band gap in HSE06 is 5.17 eV, and without phonons nothing is absorbed between the two.", "The transition across r²SCAN+rVV10's least direct gap, at a point near k = (−0.16, 0.25, 0.12), is weak: its Kane energy 2|p|²/m is 0.81 eV, as a mean over polarisations. The first transition at that point whose mean Kane energy is 1 eV or more lies 0.56 eV higher. But absorption is strong just above that gap, so the transition across the least direct gap doesn't describe the edge.", "Some polarisation reaches 1 per μm at 5.28 eV, and at 5.62 eV all of them do, a spread of 0.34 eV. The first polarisation lies at 38° from b and the last at 42° from c, 87° apart.", "Up to 12 eV, the mean ε₂, smoothed by 0.1 eV, has a peak of 4.7 at 5.9 eV."]}, "run_times": {"this_property": ["HSE06 single point with band energies (50 atoms, 12 k-points, bands at 8 k-points): 22 s on 16 vCPUs (AMD EPYC).", "r²SCAN+rVV10 single point with independent-particle optics (50 atoms, 48 k-points, 24-point k-mesh for the optics, 190 bands, k·p interpolation between the k-points): 36 s on 16 vCPUs (AMD EPYC).", "r²SCAN+rVV10 single point with independent-particle optics (50 atoms, 48 k-points, 1 k-point for the optics, 75 empty bands): 25 s on 16 vCPUs (AMD EPYC).", "Together these used 22 vCPU-minutes."]}}